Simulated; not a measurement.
{"formula": "ZnAu2F8", "space_group": "C2/m", "property": "relaxed structure and formation energy", "method": {"name": "r²SCAN+rVV10", "program": "our DFT code", "known_error": "On layered crystals in our tests, it missed measured formation enthalpies by 0.08 eV per atom and volumes by 1.9% on average; but in 131 F-rich crystals, r²SCAN+rVV10, mostly without a U, made every volume smaller than the measured one, by 6% on average. Its competing phases and elements may have used any of our builds. Put on one zero, their energies agreed within 0.13 meV per atom in nine of ten, but about one magnetic run in fifty ended in another state."}, "notes": ["A learned potential took the relaxation's first steps, and DFT finished it. No distortion of lower symmetry was looked for, except any that an order of spins or orbitals brings, so the crystal may be unstable against one.", "The values with spin–orbit coupling rest on a further run, with no atom moved. All the others leave it out. In our tests on six compounds, our DFT code and VASP differed by 0.01 eV per atom on average in the coupling's effect on the formation energy.", "The hull is built from a list of measured and predicted phases of these elements, in the same method. Most of those were relaxed by a learned potential and then loosely by DFT, which in a few left the potential's cell as it was.", "In our tests the cohesive energies of 22 transition metals missed by 0.4 eV per atom on average, and a compound carries its elements' errors in proportion.", "A label such as F1 counts that element's sites, in the structure's order.", "The formation energy is relative to hcp Zn, fcc Au and F₂ molecules.", "In our tests on compounds of Rh, Ir, Pd, Pt or Au with oxygen or a halogen, the gap in r²SCAN+rVV10 was typically 30 to 50% narrower than HSE06's, which may itself be too wide."], "caution": "Some of these results are doubtful; see the notes after them.", "values": {"formation_energy_eV_per_atom": -1.575, "energy_above_hull_meV_per_atom": 19, "cohesive_energy_eV_per_atom": 3.07, "band_gap_eV": 1.95, "gap_is_direct": false, "least_direct_gap_eV": 2.0, "density_g_per_cm3": 6.87, "volume_Å3_per_atom": 13.43, "magnetic_order": "none", "formation_energy_with_spin_orbit_eV_per_atom": -1.595, "band_gap_with_spin_orbit_eV": 1.91, "least_direct_gap_with_spin_orbit_eV": 1.91, "dimensions_of_bonding": 2, "is_polar": false, "nearest_neighbours_Å": {"Au–F": 1.91, "Zn–F": 1.96}, "neighbours": {"Zn": "6 F (2 at 1.96 and 4 at 2.07 Å) [ZnF₆ octahedron, angles 75 to 105°]", "Au": "5 F (4 at 1.91 to 1.96 and 1 at 2.64 Å) [AuF₄ square; 1 more F at 2.87 Å]", "F1": "1 Au at 1.96 Å and 1 Zn at 1.96 Å (Au–F–Zn 134°)", "F2": "2 Au at 1.91 and 2.64 Å (98° apart)", "F3": "1 Au at 1.95 Å and 1 Zn at 2.07 Å (Au–F–Zn 130°)"}, "shortest_distances_of_other_pairs_Å": {"Au–Au": 3.46, "Zn–Au": 3.61}, "lowest_mixture_of_other_formulas": [{"formula": "AuF3", "space_group": "P6_122", "share_of_atoms": 0.727, "formation_energy_eV_per_atom": -1.153, "structure_is_from": "the Materials Project"}, {"formula": "ZnF2", "space_group": "P4_2/mnm", "share_of_atoms": 0.273, "formation_energy_eV_per_atom": -2.619, "structure_is_from": "the Materials Project"}], "energy_above_that_mixture_meV_per_atom": -22}, "measured": ["Measured on ZnAu2F8 (P21/c): volume 14.07 Å³/atom (diffraction)."], "structure": {"cell": {"a": 8.926, "b": 6.418, "c": 5.261, "beta": 101.42}, "sites": [["Zn", "2a", 0, 0, 0], ["Au", "4i", 0.3456, 0, 0.7424], ["F", "4i", 0.1254, 0, 0.7337], ["F", "4i", 0.4394, 0, 0.2512], ["F", "8j", 0.1495, 0.1972, 0.2386]], "relaxed_in": "r²SCAN+rVV10", "before_relaxation": {"source": "a calculated one from the Alexandria database", "space_group": "C2/m", "cell": {"a": 9.253, "b": 6.574, "c": 5.473, "beta": 97.46}, "sites": [["Zn", "2a", 0, 0, 0], ["Au", "4i", 0.3559, 0, 0.7552], ["F", "4i", 0.1396, 0, 0.7497], ["F", "4i", 0.4345, 0, 0.2528], ["F", "8j", 0.1386, 0.1987, 0.2288]]}}, "notes_on_the_results": {"notes": ["Through its 6 F, Zn shares corners with 6 Au. Through its 5 F, Au shares an edge with 1 Au, and corners with 3 Zn.", "The strongest bonds, judged by their lengths, form layers, and the shortest contact between those is F–F at 2.63 Å.", "The crystal lies 19 meV per atom above another structure of this formula, a measured one (COD 1510406) in space group P2_1/c. That structure has a formation energy of −1.594 eV per atom and 13.4 Å³ per atom, and is listed with 22 atoms in its primitive cell. On its own mesh of k-points, that structure's gap is 2.3 eV in r²SCAN+rVV10.", "No moments survive from a start with parallel spins.", "The band gap is indirect, from a point near k = (0, 0.5, 0.5) to the zone-boundary point k = (1, 0, −0.5). The least direct gap lies at the zone-boundary point k = (1, 0, −0.5). Here k is in the reciprocal axes of the conventional cell."]}, "run_times": {"relaxation_and_ground_state": ["The learned potential PET-MAD, first guess at the structure, which DFT may not use (11 atoms): 18 s on 4 vCPUs (AMD EPYC).", "Our DFT code, r²SCAN+rVV10 single point, 2 runs (11 atoms): 7 s (48 k-points) and 20 s (64 k-points, spin-polarised) on 4 vCPUs (AMD EPYC).", "Our DFT code, r²SCAN+rVV10 relaxation, 2 runs (11 atoms): 9 s (288 k-points, 2 steps) and 12 s (64 k-points, 10 steps) on 16 vCPUs (AMD EPYC).", "Our DFT code, r²SCAN+rVV10 single point with band energies (11 atoms, 75 k-points, bands at 115 k-points): 8 s on 16 vCPUs (AMD EPYC).", "Our DFT code, r²SCAN+rVV10 single point with band energies, 2 runs (11 atoms, 75 k-points): 8 s (bands at 8 k-points) and 11 s (bands at 47 k-points) on 4 vCPUs (AMD EPYC).", "Our DFT code, r²SCAN+rVV10+SOC single point with band energies (11 atoms, 48 k-points, bands at 12 k-points): 9 s on 16 vCPUs (AMD EPYC).", "Together these used 14 vCPU-minutes."]}}